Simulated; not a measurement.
{"formula": "Ca3MnN3", "space_group": "Cmcm", "property": "altermagnetism and spin splitting", "method": {"name": "r²SCAN", "program": "dft", "known_error": "Its classing of a given order agreed with a second analysis for all 137 antiferromagnets in our tests, so it is as sure as the calculated order and structure."}, "notes": ["The remaining notes are on the crystal's structure and ground state.", "r²SCAN can choose the wrong magnetic order, or give one to a crystal that really has none."], "caution": "The crystal's structure or ground state is in some doubt; see the notes after the results.", "values": {"is_altermagnet": false, "largest_spin_moment_within_a_sphere_μB": 1.56}, "structure": {"cell": {"a": 8.337, "b": 10.183, "c": 5.012}, "sites": [["Ca", "4c", 0, 0.1078, 0.25], ["Ca", "8g", 0.2123, 0.384, 0.25], ["Mn", "4c", 0, 0.6995, 0.25], ["N", "4c", 0, 0.8745, 0.25], ["N", "8g", 0.1921, 0.6255, 0.25]], "relaxed_in": "r²SCAN", "starting_structure": "a calculated one from the Materials Project"}, "ground_state": {"method": "r²SCAN", "program": "dft", "energy_above_hull_meV_per_atom": 0, "magnetic_order": "antiferromagnetic"}, "notes_on_the_results": {"notes": ["In the calculated order, spins are opposed in all of the Mn–Mn pairs at 4.77 Å and in all at 4.97 Å. The real crystal's pattern can be another.", "It isn't an altermagnet, since an inversion takes one spin's atoms to the other's, which makes the two spins' bands the same at every k-point. None of the orders that were searched is one.", "The remaining notes are on the crystal's structure and ground state.", "Without a U, the gap in r²SCAN of a compound with moments on an open d shell can be several times too narrow."]}}